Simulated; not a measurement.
{"formula": "LaZn11Al", "space_group": "C2/m", "property": "relaxed structure and formation energy", "method": {"name": "r²SCAN", "program": "dft", "known_error": "On alloys and other crystals with few anions or none in our tests, it missed measured formation enthalpies by 0.05 eV per atom and volumes by 1.5% on average. Its competing phases and elements may have used any of our builds. Put on one zero, their energies agreed within 0.13 meV per atom in nine of ten, but about one magnetic run in fifty ended in another state."}, "notes": ["A learned potential took the relaxation's first steps, and DFT finished it. No distortion of lower symmetry was looked for, except any that an order of spins or orbitals brings, so the crystal may be unstable against one.", "The hull is built from a list of measured and predicted phases of these elements, in the same method. Most of those were relaxed by a learned potential and then loosely by DFT, which in a few left the potential's cell as it was.", "The states at the Fermi level are averaged over about 0.1 eV.", "A label such as Zn1 counts that element's sites, in the structure's order.", "The formation energy is relative to double hcp La, hcp Zn and fcc Al.", "Our list of phases has no other structure of this formula, so none was compared."], "values": {"formation_energy_eV_per_atom": -0.212, "energy_above_hull_meV_per_atom": 42, "cohesive_energy_eV_per_atom": 2.04, "band_gap_eV": 0.0, "states_at_fermi_level_per_eV_per_atom": 0.22, "unenhanced_sommerfeld_coefficient_mJ_per_K2_per_mol_of_atoms": 0.53, "density_g_per_cm3": 7.11, "volume_Å3_per_atom": 15.89, "magnetic_order": "none", "dimensions_of_bonding": 3, "is_polar": false, "nearest_neighbours_Å": {"Zn–Zn": 2.54, "Zn–Al": 2.61, "La–Zn": 3.18}, "neighbours": {"La": "18 Zn at 3.18 to 3.41 Å and 2 Al at 3.40 Å", "Zn1": "8 Zn (4 at 2.59 and 4 at 2.76 Å), 2 Al at 2.61 Å and 2 La at 3.41 Å [icosahedron]", "Zn2": "10 Zn at 2.57 to 2.75 Å and 2 La at 3.41 Å [icosahedron]", "Zn3": "9 Zn at 2.57 to 2.88 Å, 1 Al at 2.62 Å and 2 La at 3.29 and 3.30 Å [distorted icosahedron]", "Zn4": "12 Zn at 2.54 to 3.18 Å, 1 Al at 2.75 Å and 1 La at 3.18 Å", "Al": "10 Zn (2 at 2.61, 4 at 2.62 and 4 at 2.75 Å) and 2 La at 3.40 Å [icosahedron]"}, "lowest_mixture_of_other_formulas": [{"formula": "LaZn13", "space_group": "Fm-3c", "share_of_atoms": 0.881, "formation_energy_eV_per_atom": -0.249, "structure_is_from": "the Materials Project"}, {"formula": "LaZn2Al2", "space_group": "I4/mmm", "share_of_atoms": 0.07, "formation_energy_eV_per_atom": -0.507, "structure_is_from": "the Materials Project"}, {"formula": "Al", "share_of_atoms": 0.049}], "energy_above_that_mixture_meV_per_atom": 42}, "structure": {"cell": {"a": 5.223, "b": 12.582, "c": 6.796, "beta": 112.31}, "sites": [["La", "2a", 0, 0, 0], ["Zn", "2d", 0, 0.5, 0.5], ["Zn", "4e", 0.25, 0.25, 0], ["Zn", "8j", 0.1091, 0.3861, 0.2236], ["Zn", "8j", 0.1788, 0.179, 0.3566], ["Al", "2c", 0, 0, 0.5]], "relaxed_in": "r²SCAN", "before_relaxation": {"source": "a calculated one from the Alexandria database", "space_group": "C2/m", "cell": {"a": 5.299, "b": 12.753, "c": 6.879, "beta": 112.47}, "sites": [["La", "2a", 0, 0, 0], ["Zn", "2d", 0, 0.5, 0.5], ["Zn", "4e", 0.25, 0.25, 0], ["Zn", "8j", 0.1073, 0.3876, 0.2211], ["Zn", "8j", 0.1786, 0.1785, 0.356], ["Al", "2c", 0, 0, 0.5]]}}, "notes_on_the_results": {"notes": ["The relaxed crystal is itself among the listed phases, one from Alexandria.", "No lower state came from starting with parallel spins."]}, "run_times": {"relaxation_and_ground_state": ["The learned potential PET-MAD, first guess at the structure, which DFT may not use (13 atoms): 9 s on 4 vCPUs (Intel Xeon).", "r²SCAN single point, 2 runs (13 atoms): 9 s (48 k-points, spin-polarised) and 14 s (192 k-points, light settings) on 4 vCPUs (AMD EPYC).", "r²SCAN single point, 3 runs (13 atoms): from 11 s (192 k-points, spin-polarised, light settings) to 12 s (450 k-points) on 16 vCPUs (AMD EPYC), summing to 35 s.", "r²SCAN relaxation, 2 runs (13 atoms, 5 steps): 15 s (240 k-points) and 24 s (450 k-points) on 16 vCPUs (AMD EPYC).", "r²SCAN single point with band energies (13 atoms, 240 k-points, bands at 338 k-points): 21 s on 16 vCPUs (AMD EPYC).", "Together these used 27 vCPU-minutes."]}}